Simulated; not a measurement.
{"formula": "C7H12ClO6P", "space_group": "P-1", "property": "relaxed structure and formation energy", "method": {"name": "r²SCAN+rVV10", "program": "dft", "known_error": "On molecular and organic crystals with hydrogen in our tests, none with a Hubbard U, it put 14 formation energies 0.1 eV per atom below their measured enthalpies, and made volumes 5% too small, on average. Its competing phases and elements may have used any of our builds. Put on one zero, their energies agreed within 0.13 meV per atom in nine of ten, but about one magnetic run in fifty ended in another state."}, "notes": ["The hull is built from a list of measured and predicted phases of these elements, in the same method. Most of those were relaxed by a learned potential and then loosely by DFT, which in a few left the potential's cell as it was.", "The formation energy leaves out zero-point energy, which matters with so much hydrogen.", "The cohesive energy is relative to free atoms, and not to free molecules.", "An organic compound can lie far above the hull and still keep, since its bonds change only over high barriers.", "The groups are judged by their atoms' distances, and leave out bonds to metals.", "A label such as C1 counts that element's sites, in the structure's order.", "The formation energy is relative to graphite, H₂ molecules, black P (measured enthalpies usually start from red P or else from white P, which lies higher), O₂ molecules and Cl₂ molecules.", "Our list of phases has no other structure of this formula, so none was compared.", "In a crystal of molecules, the gap in r²SCAN+rVV10 was typically 35 to 45% narrower than by G₀W₀ in our tests."], "structure": {"cell": {"a": 7.374, "b": 8.39, "c": 8.836, "alpha": 71.25, "beta": 80.5, "gamma": 70.86}, "sites": [["C", "2i", 0.073, 0.1861, 0.0514], ["C", "2i", 0.1516, 0.9836, 0.2978], ["C", "2i", 0.1487, 0.6862, 0.3542], ["C", "2i", 0.1891, 0.1201, 0.3295], ["C", "2i", 0.2574, 0.1073, 0.4782], ["C", "2i", 0.3501, 0.3708, 0.0743], ["C", "2i", 0.3623, 0.2657, 0.6086], ["H", "2i", 0.0355, 0.7342, 0.2721], ["H", "2i", 0.0766, 0.757, 0.9791], ["H", "2i", 0.1676, 0.1765, 0.9441], ["H", "2i", 0.1111, 0.5973, 0.4659], ["H", "2i", 0.2859, 0.6218, 0.3005], ["H", "2i", 0.2425, 0.5832, 0.7261], ["H", "2i", 0.2416, 0.3192, 0.6854], ["H", "2i", 0.316, 0.4843, 0.9689], ["H", "2i", 0.33, 0.7379, 0.6558], ["H", "2i", 0.4502, 0.3548, 0.5633], ["H", "2i", 0.4115, 0.4004, 0.163], ["H", "2i", 0.4452, 0.1347, 0.674], ["P", "2i", 0.1352, 0.309, 0.1647], ["O", "2i", 0.0178, 0.5295, 0.8122], ["O", "2i", 0.0939, 0.0081, 0.1554], ["O", "2i", 0.1711, 0.8294, 0.4003], ["O", "2i", 0.2835, 0.9809, 0.5979], ["O", "2i", 0.2898, 0.259, 0.4697], ["O", "2i", 0.3642, 0.611, 0.7049], ["Cl", "2i", 0.4689, 0.8016, 0.9886]], "relaxed_in": "r²SCAN+rVV10", "before_relaxation": {"source": "a measured one from the Crystallography Open Database", "space_group": "P-1", "cell": {"a": 7.631, "b": 8.54, "c": 9.12, "alpha": 71.02, "beta": 81.1, "gamma": 73}, "sites": [["C", "2i", 0.0651, 0.1905, 0.0611], ["C", "2i", 0.1524, 0.9855, 0.2942], ["C", "2i", 0.1638, 0.6917, 0.3341], ["C", "2i", 0.1823, 0.1191, 0.3302], ["C", "2i", 0.2493, 0.1025, 0.4766], ["C", "2i", 0.3419, 0.3648, 0.0827], ["C", "2i", 0.3517, 0.2524, 0.6096], ["H", "2i", 0.0428, 0.7174, 0.3003], ["H", "2i", 0.0634, 0.7614, 0.9605], ["H", "2i", 0.1379, 0.1999, 0.963], ["H", "2i", 0.1858, 0.5867, 0.4178], ["H", "2i", 0.2529, 0.6797, 0.2492], ["H", "2i", 0.261, 0.58, 0.714], ["H", "2i", 0.2685, 0.2242, 0.6985], ["H", "2i", 0.3134, 0.4622, 0.9906], ["H", "2i", 0.33, 0.713, 0.665], ["H", "2i", 0.3669, 0.3643, 0.595], ["H", "2i", 0.3935, 0.3992, 0.1544], ["H", "2i", 0.4685, 0.1695, 0.6258], ["P", "2i", 0.1324, 0.3059, 0.1726], ["O", "2i", 0.0078, 0.5379, 0.8073], ["O", "2i", 0.0964, 0.0117, 0.1546], ["O", "2i", 0.1786, 0.8299, 0.3872], ["O", "2i", 0.2769, 0.9764, 0.5879], ["O", "2i", 0.2783, 0.2514, 0.4736], ["O", "2i", 0.3595, 0.6065, 0.7071], ["Cl", "2i", 0.4933, 0.806, 0.9699]]}}, "values": {"formation_energy_eV_per_atom": -0.56, "energy_above_hull_meV_per_atom": 276, "cohesive_energy_eV_per_atom": 4.41, "band_gap_eV": 4.36, "gap_is_direct": false, "least_direct_gap_eV": 4.41, "density_g_per_cm3": 1.76, "volume_Å3_per_atom": 9.04, "magnetic_order": "none", "covalent_groups_of_non_metals_per_formula_unit": {"C7H10ClO5P": 1, "H2O": 1}, "dimensions_of_bonding": 0, "is_polar": false, "nearest_neighbours_Å": {"H–O": 0.97, "C–H": 1.08, "C–O": 1.22, "C–C": 1.38, "P–O": 1.5, "C–Cl": 1.79}, "neighbours": {"C1": "2 H at 1.09 Å (110° apart), 1 O at 1.45 Å and 1 P at 1.84 Å (O–C–P 107°)", "C2 and C5": "2 O at 1.22 to 1.35 Å and 1 C at 1.38 to 1.44 Å", "C3 and C7": "3 H at 1.08 to 1.09 Å and 1 O at 1.44 to 1.45 Å", "C4": "2 C at 1.38 and 1.44 Å (124° apart) and 1 P at 1.76 Å", "C6": "2 H at 1.09 Å (111° apart), 1 Cl at 1.79 Å and 1 P at 1.81 Å (Cl–C–P 113°)", "H1, H2, H3, H4, H5, H7, H8, H10, H11 and H12": "1 C at 1.08 to 1.09 Å", "H6 and H9": "1 O at 0.97 Å, facing 1 O at 1.84 to 1.86 Å (O–H···O 167 to 169°)", "P": "1 O at 1.50 Å and 3 C (1 at 1.76, 1 at 1.81 and 1 at 1.84 Å)", "O1": "1 P at 1.50 Å", "O2, O3 and O5": "2 C at 1.30 to 1.45 Å (113 to 121° apart)", "O4": "1 C at 1.22 Å", "O6": "2 H at 0.97 Å (105° apart)", "Cl": "1 C at 1.79 Å"}, "lowest_mixture_of_other_formulas": [{"formula": "(H3PO4)2·H2O", "space_group": "P2_1/c", "share_of_atoms": 0.352, "formation_energy_eV_per_atom": -1.559, "structure_is_from": "the Materials Project"}, {"formula": "C", "share_of_atoms": 0.222}, {"formula": "CH4", "space_group": "I-43m", "share_of_atoms": 0.185, "formation_energy_eV_per_atom": -0.258, "structure_is_from": "the Materials Project"}, {"formula": "(H3O)Cl", "space_group": "R3m", "share_of_atoms": 0.139, "formation_energy_eV_per_atom": -0.969, "structure_is_from": "the Materials Project"}, {"formula": "(H3O)Cl·2H2O", "space_group": "Cc", "share_of_atoms": 0.102, "formation_energy_eV_per_atom": -1.036, "structure_is_from": "the Materials Project"}], "energy_above_that_mixture_meV_per_atom": 276}, "measured": ["Measured at an unlisted temperature: a = 7.631 Å, b = 8.540 Å, c = 9.120 Å, α = 71.02°, β = 81.10° and γ = 73.00° (Ciptadi et al., Acta Crystallographica E, 2004; COD 2203113). The relaxed volume is 9.0% smaller. In the measured cell, the relaxed fractional coordinates put every atom but H within 0.24 Å of its measured place, and every H within 0.75 Å. A measured place of H is often rough, above all where it was found with X-rays, which hardly see H and put it too near the atom that it is bonded to."], "notes_on_the_results": {"notes": ["DFT reaches this structure both by itself and after a learned potential has taken the relaxation's first steps. No distortion of lower symmetry was looked for, except any that an order of spins or orbitals brings, so the crystal may be unstable against one.", "Its volume ends 9% smaller than in the measured structure from which it began. The calculation leaves out thermal and zero-point expansion.", "The strongest bonds, judged by their lengths, form separate C₇H₁₀PO₅Cl and H₂O groups, and the shortest contact between those is H–O at 1.84 Å. Between atoms other than H it is O–O at 2.80 Å.", "No moments survive from a start with parallel spins.", "The band gap is indirect, from the zone-boundary point k = (0.5, 0.5, 0) to the zone-boundary point k = (0.5, 0, 0). The least direct gap lies at a point near k = (0.44, 0.2, 0.03). Here k is in the reciprocal axes of the conventional cell."]}, "run_times": {"relaxation_and_ground_state": ["The learned potential PET-MAD, first guess at the structure, which DFT may not use (54 atoms): 57 s on 4 vCPUs (AMD EPYC).", "r²SCAN+rVV10 single point, 2 runs (54 atoms, 18 k-points, spin-polarised): 10 to 12 s each on 16 vCPUs (AMD EPYC).", "r²SCAN+rVV10 relaxation, 3 runs (54 atoms): from 19 s (12 k-points, 14 steps) to 25 s (18 k-points, 16 steps) on 16 vCPUs (AMD EPYC), summing to 66 s.", "r²SCAN+rVV10 single point with band energies, 2 runs (54 atoms, 3×3×3 k-mesh): 15 s (bands at 52 k-points) and 21 s (bands at 94 k-points) on 16 vCPUs (AMD EPYC).", "Together these used 37 vCPU-minutes."]}}